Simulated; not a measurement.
{"property": "how strain changes a hop's barrier", "host": "wurtzite AlN", "formula": "AlN", "defect": "an interstitial Ru", "symbol": "Ru_i", "method": "Plane-wave PAW DFT, in a supercell of 160 sites with one k-point away from Γ, Gaussian smearing of 0.01 eV and no symmetry, at 0 K and without vibrations, dispersion or spin–orbit coupling. The starts are the lowest form and the highest saddle of the lowest path for long-range travel that a search with elastic bands had found in r²SCAN, without strain and with an older build. r²SCAN relaxed the atoms to 0.005 eV/Å without strain, and to 0.01 at each strain of the series. The saddle, to twice those forces, came from a minimum-mode search that tested its curvature and order once but not its ends, and was mostly followed by relaxations across that mode and our own Newton steps along it. HSE06 and PBEsol each moved the atoms again, without strain. Each method has its own lattice and elastic constants, and its cutoff's middle is 570 eV in r²SCAN, 510 eV in HSE06 and 510 eV in PBEsol. Each relaxed cell was searched for lower electronic states. A strained one starts from the unstrained structure and magnetic order, so another form may come lower under strain. Dipoles come from the stress less the perfect supercell's, averaged over the defect's own symmetry. Charged formation energies have Kumagai and Oba's correction, with r²SCAN's static permittivity and its slope in the strain. Their dipoles take the band edge's own slope, in place of the program's estimated offset. A barrier is a plain difference of energies.", "known_error": "This kind missed its check against measurements. The main methods missed five measured migration volumes, all small, by 93% of their mean size on average. Only one was in a host with a gap, germanium, where r²SCAN has the right sign but over twice the size. No saddle's anisotropy was checked. A migration volume can depend on the supercell's size, mostly in oxides and Ge. In r²SCAN a larger supercell changed 13 of 77 migration volumes by over 10% and 0.5 Å³, with a median of 19% among those. Ten of them were among the 32 in oxides, and two among the five in Ge.", "definitions": "Strain and stress are positive in tension. The conventional cell's a lies along x and its b in the plane of x and y, and tensors are listed as xx, yy, zz, yz, xz and xy. The elastic dipole is minus the formation energy's slope in the strain, with the atoms' chemical potentials fixed. The relaxation volume is that energy's slope in the pressure, where 1 Å³ is 6.24 meV/GPa. It's the crystal's change of volume at a fixed number of sites. An atom's listed neighbours are only its nearest, and may leave out bonds that are over about a tenth longer. A charged defect's values depend on where its electrons go, and have the Fermi level tied to the valence band's top unless they name the conduction band. Where a strain splits either edge, dipoles and slopes take its mean. The barrier is the saddle's energy over the lowest form's, which needn't lie beside it, and leaves out the defect's formation. The migration dipole is the saddle's less the mean over the lowest form's orientations, and a positive migration volume means that pressure raises the barrier. Under biaxial strain the crystal is a film on the named plane with a free face, and under uniaxial stress a bar along the named direction with free sides, both by linear elasticity. Slopes are for the printed orientation under each equivalent plane or direction. The series takes at each sign the one that lowers the energy most, as if the defect could turn, and does so for the form and the saddle separately, so it gives the easiest copy of this hop, which needn't be enough for long-range travel. The barrier's slopes hold only while a strain splits the lowest form's orientations by less than kT.", "notes": ["Another form lay within 0.15 eV of the lowest, and could fall below it under strain.", "This charge needn't be the stable one at a given Fermi level.", "Without strain, one such path runs only within one plane, or any equivalent one, and the search found none as low that spreads further.", "In r²SCAN the search for lower electronic states lowered the saddle by 0.09 eV, and the values are for that lower state.", "At some strains the program doubted the state or energy of the saddle (changed_orbitals).", "The series has no value for the saddle at any strain, since its run didn't start in the same electronic state."], "host_crystal": {"space_group": "P6_3mc", "a_b_c_Å": {"r²SCAN": [3.107, 3.107, 4.979], "HSE06": [3.105, 3.105, 4.968], "PBEsol": [3.113, 3.113, 4.982]}, "volume_per_atom_Å3": {"r²SCAN": 10.41, "HSE06": 10.37, "PBEsol": 10.45}, "bulk_modulus_GPa": {"r²SCAN": 210, "HSE06": 212, "PBEsol": 200}, "elastic_constants_in_r²SCAN_GPa": {"C11": 407, "C12": 137, "C13": 105, "C33": 383, "C44": 123, "C66": 135}, "band_gap_eV": {"r²SCAN": 4.91, "HSE06": 5.62, "PBEsol": 4.11}, "gap_under_pressure_meV_per_GPa": {"r²SCAN": 42.1, "HSE06": 43.7, "PBEsol": 41.2}}, "lowest_form": {"charge": 2, "net_spin_μB": 0, "structure_in_r²SCAN": {"point_group_within_0.1_Å": "3m", "in_words": "One Ru lies between the sites, with 6 N at 2.14 to 2.20 Å, 3 Al at 2.23 to 2.24 Å and 3 Al at 2.60 to 2.61 Å. The host's other largest moves are Al by 0.30 Å.", "nearest_atoms_Å": ["Ru 0.00 0.00 0.00", "N 0.00 1.81 1.14", "N -1.57 -0.91 1.15", "N 1.57 -0.91 1.14", "N 1.54 0.89 -1.29", "N 0.00 -1.78 -1.29", "N -1.54 0.89 -1.29", "Al 1.78 -1.03 -0.87", "Al -1.78 -1.03 -0.87", "Al 0.00 2.06 -0.87", "Al -1.61 0.93 1.82", "Al 1.61 0.93 1.82", "Al 0.00 -1.87 1.82"]}, "Bader_charges_and_volumes_in_r²SCAN": "Ru +0.34 e and 12.3 Å³; the perfect host's Al +2.50 e and 3.7 Å³; the perfect host's N -2.50 e and 17.1 Å³", "elastic_dipole_eV": {"r²SCAN": [12.6, 12.6, 20.3, 0.0, 0.0, 0.0], "HSE06": [11.6, 11.6, 19.1, 0.0, 0.0, 0.0], "PBEsol": [11.2, 11.2, 18.5, 0.0, 0.0, 0.0]}, "relaxation_volume_Å3": {"r²SCAN": 11.8, "HSE06": 10.9, "PBEsol": 11.2}, "relaxation_volume_with_the_Fermi_level_at_the_conduction_band_Å3": {"r²SCAN": 25.3, "HSE06": 24.9, "PBEsol": 24.4}}, "saddle": {"charge": 2, "net_spin_μB": 0, "structure_in_r²SCAN": {"point_group_within_0.1_Å": "1", "in_words": "One Ru lies between the sites, with 1 N at 1.77 Å, 3 N at 2.19 to 2.39 Å and 2 Al at 2.26 to 2.38 Å. One Al lies between the sites, with 3 N at 1.78 to 1.90 Å and 1 Ru at 2.26 Å. One N has 1 Ru at 1.77 Å and 2 Al at 1.81 to 1.82 Å, and lies 0.58 Å from a site of N, which in the perfect crystal has 4 neighbours at a mean 1.89 Å. A site of Al, which in the perfect crystal has 4 neighbours at a mean 1.89 Å, is empty, with 2 N at 1.89 to 1.90 Å, 1 N at 2.12 Å and 1 N at 2.29 Å from its middle. The host's other largest moves are Al by 0.80 Å.", "nearest_atoms_Å": ["N 1.49 0.85 -0.03", "Ru 0.14 0.14 -0.94", "Al -1.14 -0.69 0.73", "N -0.54 -0.32 2.36", "Al 2.80 -0.35 0.34", "Al 1.12 2.59 0.34", "N -0.54 -2.08 -0.38", "N -2.06 0.54 -0.39", "N -0.57 -0.34 -2.96", "Al 1.12 0.63 -3.05"]}, "Bader_charges_and_volumes_in_r²SCAN": "Ru +0.25 e and 16.6 Å³; Al +2.45 e and 3.7 Å³; N -1.67 e and 13.7 Å³", "elastic_dipole_eV": {"r²SCAN": [17.9, 14.9, 36.9, 0.7, 2.1, 1.8], "HSE06": [16.8, 13.4, 35.2, 1.1, 2.7, 1.4], "PBEsol": [19.3, 8.7, 35.2, 0.0, 3.4, 0.6]}, "relaxation_volume_Å3": {"r²SCAN": 18.4, "HSE06": 17.1, "PBEsol": 17.6}, "relaxation_volume_with_the_Fermi_level_at_the_conduction_band_Å3": {"r²SCAN": 31.9, "HSE06": 31.1, "PBEsol": 30.8}}, "hop": {"largest_moves_between_its_ends": "Ru by (-1.4, 2.6, 0.0) Å", "barrier_eV": {"r²SCAN": 3.18, "HSE06": 3.46, "PBEsol": 3.17}, "migration_dipole_eV": {"r²SCAN": [5.4, 2.4, 16.7, 0.7, 2.1, 1.8], "HSE06": [5.3, 1.9, 16.2, 1.1, 2.7, 1.4], "PBEsol": [8.1, -2.5, 16.7, 0.0, 3.4, 0.6]}, "migration_volume_Å3": {"r²SCAN": 6.7, "HSE06": 6.3, "PBEsol": 6.4}, "slopes_of_the_barrier": {"meV_per_%_of_biaxial_strain": {"(0 0 1)": {"r²SCAN": 13, "HSE06": 21, "PBEsol": 45}}, "meV_per_%_of_strain_under_uniaxial_stress": {"[1 0 0]": {"r²SCAN": -15, "HSE06": -14, "PBEsol": -53}, "[1 1 0]": {"r²SCAN": -6, "HSE06": 3, "PBEsol": 44}, "[0 1 0]": {"r²SCAN": 35, "HSE06": 34, "PBEsol": 57}}}, "classical_rates_with_an_assumed_prefactor_of_1e13_per_s": {"at_400_°C": {"log10_of_hops_per_s": {"r²SCAN": -10.8, "HSE06": -12.9, "PBEsol": -10.7}, "factor_at_1_GPa_of_pressure": {"r²SCAN": 0.49, "HSE06": 0.51, "PBEsol": 0.5}, "range_of_the_methods_in_decades": 2.2}, "at_1000_°C": {"log10_of_hops_per_s": {"r²SCAN": 0.4, "HSE06": -0.7, "PBEsol": 0.4}, "factor_at_1_GPa_of_pressure": {"r²SCAN": 0.68, "HSE06": 0.7, "PBEsol": 0.69}, "range_of_the_methods_in_decades": 1.1}}}, "agreement_of_the_methods": "Each of the defect's volumes and slopes has 3 methods. Of the 9 that aren't close to zero, they differ on the sign of 1 (the uniaxial slope for the barrier on [1 1 0]), and their range is a median 8% of the largest size.", "series_in_r²SCAN": {"hydrostatic_pressure": {"volume_change_%": [-1.5, 0.0, 1.5], "pressure_GPa": [3.24, 0.0, -3.05], "lowest_form": {"mean_distance_from_Ru_to_its_6_nearest_N_Å": [2.162, 2.172, 2.182]}, "saddle": {"mean_distance_from_Ru_to_its_1_nearest_N_Å": [null, 1.77, null]}, "barrier_eV": [null, 3.182, null]}, "biaxial_strain_on_(0 0 1)": {"strain_%": [-2.0, -1.0, 0.0, 1.0, 2.0], "stress_GPa": [-10.58, -5.08, 0.0, 4.68, 8.97], "volume_change_per_unit_strain": 1.45, "lowest_form": {"mean_distance_from_Ru_to_its_6_nearest_N_Å": [2.153, 2.163, 2.172, 2.182, 2.191]}, "saddle": {"mean_distance_from_Ru_to_its_1_nearest_N_Å": [null, null, 1.77, null, null]}, "barrier_eV": [null, null, 3.182, null, null]}, "uniaxial_stress_along_[1 0 0]_unless_another_is_named": {"strain_%": [-1.0, 0.0, 1.0], "stress_GPa": [-3.56, 0.0, 3.39], "volume_change_per_unit_strain": 0.52, "lowest_form": {"mean_distance_from_Ru_to_its_6_nearest_N_Å": [2.169, 2.172, 2.176]}, "saddle": {"mean_distance_from_Ru_to_its_1_nearest_N_Å": [null, 1.77, null]}, "barrier_eV": [null, 3.182, null]}}, "run_times": ["r²SCAN relaxation and search for lower states of the perfect supercell, in the DFT code (160 atoms): 79 s on 8 vCPUs (AMD EPYC).", "r²SCAN relaxation and search for lower states, in the DFT code (161 atoms): 176 s on 8 vCPUs (AMD EPYC).", "r²SCAN relaxations and searches for lower states under strain of the perfect supercell, in the DFT code, 4 runs (160 atoms): 119 to 241 s each on 8 vCPUs (AMD EPYC).", "r²SCAN relaxations and searches for lower states under strain, in the DFT code (161 atoms): 765 s on 8 vCPUs (AMD EPYC).", "r²SCAN saddle search and search for lower states, in the DFT code (161 atoms): 1,278 s on 8 vCPUs (AMD EPYC).", "r²SCAN saddle searches and searches for lower states under strain, in the DFT code (161 atoms): 9,129 s on 8 vCPUs (AMD EPYC).", "HSE06 relaxation and search for lower states of the perfect supercell, in the DFT code (160 atoms): 27 s on one H200.", "HSE06 relaxation and search for lower states, in the DFT code (161 atoms): 32 s on one H200.", "HSE06 saddle search and search for lower states, in the DFT code (161 atoms): 107 s on one H200.", "PBEsol relaxation and search for lower states of the perfect supercell, in the DFT code (160 atoms): 36 s on 8 vCPUs (AMD EPYC).", "PBEsol relaxation and search for lower states, in the DFT code (161 atoms): 79 s on 8 vCPUs (AMD EPYC).", "PBEsol saddle search and search for lower states, in the DFT code (161 atoms): 474 s on 8 vCPUs (AMD EPYC)."]}